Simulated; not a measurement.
{"series": "HfF*, on the clean faces of conductors", "what_changes": "the face", "about": "These values are gathered from the members' own records, and the series may have further members that aren't given here. A pair of members is compared in the methods that have both. The methods disagree on it if two put it in opposite orders, each by more than any stated margin, and it's otherwise too close to tell if one is within that margin. Signs are counted likewise. A percentage is null where the mean size is within the margin. Agreement between methods doesn't show that they're right.", "quantities": [{"quantity": "the energy of Hf(solid) + HF(g) → HfF* + 0.5 H2(g), in eV", "methods_and_checks": ["Plane-wave PAW DFT. rev-vdW-DF2 made the structures and vibrations, from starts that learned potentials proposed, and r²SCAN+rVV10, optB88-vdW and RPBE are single points on those structures. optB88-vdW is close kin to rev-vdW-DF2, so their agreement shows little, and RPBE has no dispersion, so it binds large fragments too weakly. A star marks what is adsorbed. Each fragment is alone in its cell on a clean face, where a film that grows is crowded and rough. Energies are electronic, with no zero-point energy unless they say so. Against 9 binding energies of H, O and small molecules on Ru, Rh and Ir, derived from measurements, the mean absolute error was 0.33 eV (29% of the mean size) in rev-vdW-DF2, 0.49 (43%) in r²SCAN+rVV10, 0.33 (29%) in optB88-vdW and 0.29 (25%) in RPBE. In rev-vdW-DF2, all of them were too strong. RPBE's error is mostly that of NH₃ and two alkanes, which it binds too weakly or not at all. In rev-vdW-DF2, 7 differences between them of over 0.2 eV (0.61 on average) were 25% off, and 100% had the right sign. So rev-vdW-DF2 missed our pass mark (0.2 eV and 25%, with differences under 50% off and 85% right in sign). Trends between faces are barely tested. No measured case had a halogen, a precursor or a large ligand, or was on Mo or a compound. In all 26 whole reactions that were checked against tabulated enthalpies (of metal halides, carbonyls and RuO₄), all four methods put the way from the gaseous precursor to the film too far uphill, by a mean 1.6 to 1.9 eV a molecule (47% to 57% of the mean size). Their spread doesn't show this error, and how it's shared among the steps is unknown."], "members": [{"member": "HfN(100)", "rev-vdW-DF2": -0.71, "r²SCAN+rVV10": -0.97, "optB88-vdW": -0.93, "RPBE": -0.59}, {"member": "HfSi(210)", "rev-vdW-DF2": -1.26, "r²SCAN+rVV10": -1.23, "optB88-vdW": -1.32, "RPBE": -1.15}], "agreement": {"margin": 0.05, "all methods but RPBE": {"on_each_member's_sign": {"agree": 2, "disagree": 0}, "on_each_pair's_order": {"agree": 1, "disagree": 0}}, "all methods": {"on_each_member's_sign": {"agree": 2, "disagree": 0}, "on_each_pair's_order": {"agree": 1, "disagree": 0}}, "r²SCAN+rVV10 against rev-vdW-DF2": {"on_each_member's_sign": {"agree": 2, "disagree": 0}, "on_each_pair's_order": {"agree": 1, "disagree": 0}, "mean_difference": -0.115, "mean_absolute_difference_as_percent_of_the_mean_size": 14.7, "mean_absolute_difference_in_changes_between_members_as_percent_of_their_mean_size": 52.7}, "optB88-vdW against rev-vdW-DF2": {"on_each_member's_sign": {"agree": 2, "disagree": 0}, "on_each_pair's_order": {"agree": 1, "disagree": 0}, "mean_difference": -0.14, "mean_absolute_difference_as_percent_of_the_mean_size": 14.2, "mean_absolute_difference_in_changes_between_members_as_percent_of_their_mean_size": 29.1}, "RPBE against rev-vdW-DF2": {"on_each_member's_sign": {"agree": 2, "disagree": 0}, "on_each_pair's_order": {"agree": 1, "disagree": 0}, "mean_difference": 0.115, "mean_absolute_difference_as_percent_of_the_mean_size": 11.7, "mean_absolute_difference_in_changes_between_members_as_percent_of_their_mean_size": 1.8}}}]}